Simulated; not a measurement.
{"formula": "Rb3MoCl6", "space_group": "P-31c", "property": "magnetic ground state among collinear orders", "method": {"name": "r²SCAN+U+rVV10 (U = 2.7 eV on Mo)", "program": "dft", "known_error": "On oxides and halides with a U in our tests, it told rightly whether a magnet has a net moment or is an antiferromagnet in 158 of 184, missed measured ordered moments by 0.3 μB on average, and gave an order to 10 of 11 that really have none. Its competing phases and elements may have used any of our builds. Put on one zero, their energies agreed within 0.13 meV per atom in nine of ten, but about one magnetic run in fifty ended in another state."}, "notes": ["The moments are spins alone, and a site's is that within a sphere whose radius is about 0.4 of its atom's shortest bond. That holds only a third to three quarters of a 4d or 5d ion's spin."], "caution": "Some of these results are doubtful; see the notes after them.", "values": {"magnetic_order": "ferromagnetic", "kind_of_order_is_decided_in_this_method": false, "net_moment_μB_per_formula_unit": 3.0, "magnetisation_T": 0.1, "site_moments_μB": {"Mo": 2.18}}, "structure": {"cell": {"a": 7.87, "c": 13.1}, "sites": [["Rb", "2a", 0, 0, 0.25], ["Rb", "4f", "1/3", "2/3", 0.5583], ["Mo", "2c", "1/3", "2/3", 0.25], ["Cl", "12i", 0.0809, 0.4056, 0.1396]], "relaxed_in": "r²SCAN+U+rVV10 (U = 2.7 eV on Mo)", "starting_structure": "a guess, made by putting other elements into another crystal's structure, and relaxing or resizing it with learned potentials"}, "ground_state": {"method": "r²SCAN+U+rVV10", "program": "dft", "energy_above_hull_meV_per_atom": 25}, "notes_on_the_results": {"notes": ["The magnetic order is undecided, since the lowest states are too close to rank with confidence. One of them has opposed spins and no net moment, and the values are for another. The spins lie 7.9 Å or more apart and hardly couple, so they would be paramagnetic at all but the lowest temperatures.", "This is the lowest state found from seven collinear starts. The gap depends on the order: in r²SCAN+U+rVV10 and on the same k-points, another state, with opposed spins and no net moment, has a gap that is 0.14 eV wider.", "The gap in r²SCAN+U+rVV10 may be too narrow, but a U on Mo or W can also open a gap in a crystal that is really a metal."]}}